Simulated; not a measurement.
{"formula": "Y2Ru2CP2", "space_group": "C2/m", "property": "plasma frequency and Fermi velocity", "method": {"name": "r²SCAN", "program": "The DFT code and BoltzTraP2 26.3.1", "known_error": "In our tests on 28 metals, its plasma frequencies missed the measured ones by 13% in the median and were mostly too high, most of all in the magnets Fe and FeSn, at 1.7 and 2.6 times the measured."}, "notes": ["BoltzTraP2 interpolated the bands from 514 irreducible k-points. The sums over the Fermi surface are at 300 K, without spin–orbit coupling. The plasma frequency is Drude's, unscreened. All electrons are taken to have one mean free path λ, which isn't calculated. Correlations that make electrons heavier are left out."], "structure": {"cell": {"a": 10.949, "b": 3.905, "c": 6.654, "beta": 125.9}, "sites": [["Y", "4i", 0.434, 0, 0.6899], ["Ru", "4i", 0.1969, 0, 0.0858], ["C", "2a", 0, 0, 0], ["P", "4i", 0.1758, 0, 0.7068]], "relaxed_in": "r²SCAN", "starting_structure": "a calculated one from the Alexandria database"}, "values": {"plasma_frequency_eV": 3.48, "rms_fermi_velocity_1e5_m_per_s": 3.72, "resistivity_times_mean_free_path_1e-16_ohm_m2": 16.6, "lowest_plasma_frequency_eV": 2.64, "highest_plasma_frequency_eV": 4.08, "resistivity_times_mean_free_path_along_best_axis_1e-16_ohm_m2": 12.7, "resistivity_times_mean_free_path_along_worst_axis_1e-16_ohm_m2": 24.2}, "ground_state": {"method": "r²SCAN", "program": "dft", "energy_above_hull_meV_per_atom": 97, "magnetic_order": "none"}, "notes_on_the_results": {"notes": ["The plasma frequency is 4.08 eV along b, 3.56 at 6° from the normal to the bc plane and 2.64 at 6° from c, with a root mean square of 3.48. On their own k-mesh, these sums have 0.55 states per eV and atom at the Fermi level.", "The resistivity times λ is 12.7 × 10⁻¹⁶ Ω m² along b, 16.5 at 4° from the normal to the bc plane and 24.2 at 4° from c, with a harmonic mean of 16.6."]}, "run_times": {"this_property": ["r²SCAN single point with band energies, 3 runs (7 atoms, 360 k-points): from 8 s (bands at 514 k-points) to 11 s (bands at 186 k-points) on 16 vCPUs (AMD EPYC), summing to 29 s.", "BoltzTraP2, band interpolation and Boltzmann transport, 2 runs (7 atoms, 4 bands): 3 s (186 irreducible k-points) and 3 s (514 irreducible k-points) on 4 vCPUs (Intel Xeon).", "Together these used 8.1 vCPU-minutes."]}}